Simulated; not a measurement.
{"formula": "HfMnSb2", "space_group": "P-3m1", "property": "magnetic ground state among collinear orders", "method": {"name": "r²SCAN", "program": "dft", "known_error": "On metals of V to Ni other than oxides and halides in our tests, it told rightly whether a magnet has a net moment or is an antiferromagnet in 82 of 96, made strong magnets' net moments 14% too large on average, and gave moments to 13 of 22 that have no magnetic order."}, "notes": ["The moments are spins alone, and a site's is that within a sphere whose radius is about 0.4 of its atom's shortest bond.", "The values with spin–orbit coupling rest on a further run, with no atom moved and the spins started along c. All the others leave it out.", "Moments that are too large can reverse the polarisation's sign, as they do in iron.", "In our tests r²SCAN made most magnetic metals' net moments too large, a few by over half. A weak moment can be several times too large, and even a large one may not be real."], "caution": "Some of these results are doubtful; see the notes after them.", "values": {"magnetic_order": "ferromagnetic", "kind_of_order_is_decided_in_this_method": true, "net_moment_μB_per_formula_unit": 4.27, "magnetisation_T": 0.53, "site_moments_μB": {"Hf": 0.11, "Mn": 4.07, "Sb": -0.05}, "spin_polarisation_at_fermi_level_percent": -10, "with_spin_orbit": {"sizes_of_spin_moments_μB": {"Mn": 4.07}, "net_spin_moment_μB_per_formula_unit": 4.27}, "without_it_on_the_same_k_points": {"sizes_of_spin_moments_μB": {"Mn": 4.07}, "net_spin_moment_μB_per_formula_unit": 4.27}, "list_of_orders": [{"order": "parallel spins", "energy_meV_per_magnetic_atom": 0}, {"order": "spins opposed in none of the Mn–Mn pairs at 4.07 Å, half at 6.53 Å and none at 7.06 Å", "energy_meV_per_magnetic_atom": 7.9}, {"order": "spins opposed in none of the Mn–Mn pairs at 4.07 Å, all at 6.53 Å and none at 7.06 Å", "energy_meV_per_magnetic_atom": 18.4}, {"order": "spins opposed in 2/3 of the Mn–Mn pairs at 4.07 Å, none at 6.53 Å and 2/3 at 7.06 Å", "energy_meV_per_magnetic_atom": 59}]}, "structure": {"cell": {"a": 4.076, "c": 6.514}, "sites": [["Hf", "1a", 0, 0, 0], ["Mn", "1b", 0, 0, 0.5], ["Sb", "2d", "1/3", "2/3", 0.2636]], "relaxed_in": "r²SCAN", "starting_structure": "a calculated one from the Materials Cloud three-dimensional crystals database, as copied in the data set Massive Atomic Diversity"}, "ground_state": {"method": "r²SCAN", "program": "dft", "energy_above_hull_meV_per_atom": 0}, "notes_on_the_results": {"notes": ["By their coarse meshes of k-points, the list's energies can be several meV off.", "The polarisation is averaged over about 0.1 eV, and is negative since it favours the minority spin.", "This is the lowest state found from seven collinear starts. The list's distances and energies, per Mn, are from rougher runs with fewer k-points, on the structure relaxed from parallel spins. With the two compared states relaxed and with the full k-points, the best other state of short period lies 17.1 meV per Mn higher. An order that turns over less often, as with two layers up and two down, lies closer to parallel spins, at +7.6 meV per Mn with the full k-points, but isn't counted as the best other state. The list leaves out further states, from +78 up."]}}